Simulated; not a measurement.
{"formula": "HgBeTe2", "space_group": "I-42d", "property": "point defect", "of": {"defect": "I on Te's site"}, "method": {"name": "r²SCAN+rVV10 supercell at one k-point, searched from several starting structures in PBEsol, corrected for its size, and set against HSE06's band edges", "program": "VASP 6.6.1, with our DFT code for the band edges and the permittivity, and pydefect 0.10.1 for the correction", "known_error": "Twenty donors' levels were 0.15 eV from measured ones on average, but the seven deeper than 0.1 eV were 0.4 off and the worst 1.4; formation energies were 0.5 eV off for Schottky and Frenkel pairs, nearly all in halides, and a like calculation of neutral oxygen vacancies was 0.8 eV off."}, "notes": ["Charges from +1 to −1 were calculated, in a supercell of 48 atoms whose images lie 11.3 Å apart. There, at one mean-value k-point, away from Γ, VASP relaxed eleven defect structures with PBEsol, and then, with r²SCAN+rVV10, the best at each charge that the defect held. A relaxation stops, often at its first step in the second functional, once it is predicted to gain under 4 meV more in the first or 8 meV in the second, and that gain is counted. One that runs out of steps may have up to 50 meV left. The size correction (after Kumagai and Oba) uses a static permittivity of 14.5 to 15.0 by axis.", "I₂ is taken as no richer than at 1000 K and 1 bar, and all else is at 0 K.", "Only the nearest neighbours are listed, so longer bonds may be left out.", "The remaining notes are on the crystal's structure and ground state.", "The gap in r²SCAN+rVV10 is typically 20 to 30% too narrow, by our tests.", "With spin–orbit coupling a gap in r²SCAN+rVV10 is usually too narrow, so it needn't be nearer the real one than the gap without."], "structure": {"cell": {"a": 6.127, "c": 11.804}, "sites": [["Hg", "4a", 0, 0, 0], ["Be", "4b", 0, 0, 0.5], ["Te", "8d", 0.3021, 0.25, 0.125]], "relaxed_in": "r²SCAN+rVV10", "starting_structure": "a calculated one from the Alexandria database"}, "values": {"host_band_gap_eV": 1.91, "stable_charges": [1, -1], "transition_levels": [{"charges": "+1/-1", "above_valence_band_eV": 1.72, "below_conduction_band_eV": 0.19}], "formation_energy_with_fermi_level_at_valence_band_top_eV": {"+1": 0.23, "-1": 3.68}, "formation_energy_with_fermi_level_in_mid_gap_eV": 1.19, "growth_for_these_energies": {"favours_the_defect": "most", "chemical_potentials_from_elements_at_0_K_eV": {"I": -1.06, "Te": -0.32}, "in_equilibrium_with": ["the phases into which the crystal would decompose, in its place", "elemental Hg", "I₂ gas at 1000 K and 1 bar", "solid HgTe from the Materials Project"]}}, "ground_state": {"method": "r²SCAN+rVV10", "program": "our DFT code", "energy_above_hull_meV_per_atom": 13, "magnetic_order": "none"}, "notes_on_the_results": {"notes": ["Aligned by the mean electrostatic potential, HSE06's valence-band top lies 0.24 eV below r²SCAN+rVV10's, and its conduction-band bottom 0.22 eV above r²SCAN+rVV10's, whose gap is 1.44 eV with the supercell's settings. These values leave out spin–orbit coupling, which narrows the ground state's gap by 0.27 eV. Unless it is said below, a deep level stays put while those edges move, so its depth changes by that edge's shift.", "The level (+1/−1) takes more than one electron at once (negative U), and there the charge 0 lies 0.17 eV higher by a hydrogen-like estimate.", "At a charge of +1, it has 2 Be at 2.54 Å and 2 Hg at 3.20 to 3.25 Å, where Te had 2 Be at 2.45 Å and 2 Hg at 2.82 Å. At a charge of −1, it has 2 Be at 2.47 Å and 2 Hg at 3.14 to 3.20 Å, where Te had 2 Be at 2.45 Å and 2 Hg at 2.82 Å, and lies 0.9 Å off the site, and one Hg atom has moved 0.9 Å towards the defect's site.", "These energies put the crystal 13 meV per atom above its competing phases of other formulas, which is within the functional's error, so it is taken as level with them, which narrows the chemical potentials' range or fixes them.", "At a charge of −1 the extra electrons spread widely from each of the search's usual starting structures that settled in PBEsol, whose conduction band lies too low. So four distorted starting structures were relaxed again at a k-point where that band lies 0.24 eV higher. The lowest structure that kept those electrons localised was relaxed in r²SCAN+rVV10 at the usual k-point, and kept them there too."]}, "run_times": {"this_property": ["Our DFT code, r²SCAN single point, 2 runs (8 atoms): 9 s (75 k-points) and 15 s (200 k-points) on 4 vCPUs (AMD EPYC).", "Our DFT code, r²SCAN single point with band energies, 3 runs (8 atoms): from 8 s (5×5×5 k-mesh, bands at 4 k-points) to 14 s (75 k-points, bands at 19 k-points) on 4 vCPUs (AMD EPYC), summing to 36 s.", "Our DFT code, HSE06 single point with band energies (8 atoms, 75 k-points, bands at 3 k-points): 49 s on 16 vCPUs (AMD EPYC).", "Our DFT code, r²SCAN DFPT Γ-point phonons, permittivity and Born charges with their ground state (8 atoms, 5×5×5 k-mesh, 7×7×7 k-mesh for the density and further k-points of its own for the field's response): 84 s on 16 vCPUs (AMD EPYC).", "pydefect, finite-size charge corrections, 12 runs: 2 to 3 s each on 4 vCPUs, summing to 25 s.", "Its runs, timed or not, include those on the perfect crystal, and any on an element, but not those behind its hull of competing phases."]}}